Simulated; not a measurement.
{"formula": "Cs3SrMn2F9", "space_group": "P-3m1", "property": "effective masses", "method": {"name": "r²SCAN+U without spin–orbit coupling or phonons, as the bare bands' conductivity masses, averaged over each edge's carriers at 300 K", "program": "The DFT code and BoltzTraP2 26.3.1"}, "notes": ["A carrier's mass is the harmonic mean over directions.", "The distance to the next band is the least at one k-point, among the states within 0.1 eV of the edge.", "The moments are held in their order, which a real crystal may have lost at 300 K. Another order, even of nearly the same energy, can halve or double a heavy mass.", "Values are capped at 50 mₑ. A heavier mass is only rough, and the interpolation's noise can make it far too light.", "These masses can depend strongly on the U, and with the same U two codes differed by a quarter in one of our tests. Real carriers in such a crystal may hop as small polarons, which are left out.", "The remaining notes are on the crystal's structure and ground state.", "In our tests on five chlorides and bromides, the gap in r²SCAN with a U was up to 1.5 eV too narrow. We have tested no fluoride, whose gap may be several eV too narrow.", "r²SCAN+U can choose the wrong magnetic order, or give one to a crystal that really has none."], "caution": "Some of these results are doubtful; see the notes after them.", "structure": {"cell": {"a": 6.304, "c": 7.748}, "sites": [["Cs", "1a", 0, 0, 0], ["Cs", "2d", "1/3", "2/3", 0.3277], ["Sr", "1b", 0, 0, 0.5], ["Mn", "2d", "1/3", "2/3", 0.845], ["F", "3e", 0.5, 0, 0], ["F", "6i", 0.1769, 0.8231, 0.6823]], "relaxed_in": "r²SCAN+U (U = 1.7 eV on Mn)", "starting_structure": "a calculated one from the Alexandria database"}, "values": {"electron_mass_mₑ": 0.47, "electron_density_of_states_mass_mₑ": 0.46, "effective_density_of_conduction_states_at_300_K_per_cm3": 7.9e+18, "conduction_bottom_at": "Γ", "distance_to_the_next_conduction_band_of_its_spin_eV": 0.87, "hole_mass_mₑ": "over 50", "hole_masses_by_direction_mₑ": {"in the ab plane": "over 50", "along c": "over 50"}, "hole_density_of_states_mass_mₑ": 46, "effective_density_of_valence_states_at_300_K_per_cm3": 7.9e+21, "valence_top_at": "A", "distance_to_the_next_valence_band_of_its_spin_eV": 0.0}, "ground_state": {"method": "r²SCAN+U", "program": "dft", "energy_above_hull_meV_per_atom": 11, "magnetic_order": "antiferromagnetic"}, "notes_on_the_results": {"notes": ["Holes, whose edge lies at A: 120 mₑ in the ab plane and 370 along c, with a harmonic mean of 160. Their density-of-states mass, with all bands and valleys, is 46.1 mₑ. Two bands of one spin meet at the edge, to within 5 meV.", "The remaining notes are on the crystal's structure and ground state.", "In rougher runs, whose k-points may differ, another magnetic order lies only 3.0 meV per Mn above the one that is given, and has a gap in r²SCAN+U that is about 0.3 eV narrower."], "on_the_method": {"known_error": "We have no test on magnets or on bands as narrow as its holes', whose masses depend strongly on the functional and the U, and whose real carriers often hop as small polarons."}}, "run_times": {"this_property": ["r²SCAN+U single point with band energies, 5 runs (15 atoms, 144 k-points, spin-polarised): from 24 s (bands at 31 k-points) to 92 s (bands at 320 k-points) on 16 vCPUs, summing to 4.2 min.", "BoltzTraP2, band interpolation and Boltzmann transport (15 atoms, 6 bands, 96 irreducible k-points): 5 s on 4 vCPUs (Intel Xeon).", "Together these used 67 vCPU-minutes."]}}